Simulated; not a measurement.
{"series": "The ions of V(NEtMe)ₙ, in the gas", "what_changes": "the number of NEtMe ligands, n", "about": "These values are gathered from the members' own records, and the series may have further members that aren't given here. A pair of members is compared in the methods that have both. The methods disagree on it if two put it in opposite orders, each by more than any stated margin, and it's otherwise too close to tell if one is within that margin. Signs are counted likewise. A percentage is null where the mean size is within the margin. Agreement between methods doesn't show that they're right.", "quantities": [{"quantity": "the vertical ionisation energy, in eV", "methods_and_checks": ["Single points in PySCF, in a triple-zeta basis with diffuse functions (quadruple zeta for CCSD(T)), on ωB97X-D3(BJ) structures, with a shared spin–orbit shift and, unless the value is vertical, zero-point energy. A member may never have been made. The check that follows covers only the members that are marked as within it. On 24 measured vertical ionisation energies of transition metals' compounds (d⁰ and d¹⁰ halides and oxides, metallocenes and two carbonyls), ωB97M-V is off by a mean of 0.22 eV (2.3%), which passes the limit of 5% that was set beforehand, as do its trends."], "members": [{"member": "V(NEtMe)", "ωB97M-V": 6.04, "PBE0-D3(BJ)": 6.15, "r²SCAN-D4": 6.17, "B2GP-PLYP-D3(BJ)": 6.01, "CCSD(T)": 6.14}, {"member": "V(NEtMe)2", "note": "V(NEtMe)2 has 2 further V–C contacts at a bonding distance (2.55 Å). In the reference determinant of B2GP-PLYP-D3(BJ), V(NEtMe)2⁺ at the neutral's structure is a mixture of spins (⟨S²⟩ is 2.41, against 2.00 for a pure triplet), which makes B2GP-PLYP-D3(BJ) less sure.", "ωB97M-V": 6.47, "PBE0-D3(BJ)": 6.34, "r²SCAN-D4": 6.2, "B2GP-PLYP-D3(BJ)": 6.36}, {"member": "V(NEtMe)3", "note": "In ωB97M-V, V(NEtMe)3⁺ at the neutral's structure is a mixture of spins (⟨S²⟩ is 0.96, against 0.75 for a pure doublet), and no energy is corrected for that.", "ωB97M-V": 6.54, "PBE0-D3(BJ)": 6.34, "r²SCAN-D4": 6.08, "B2GP-PLYP-D3(BJ)": 6.76}, {"member": "V(NEtMe)4", "ωB97M-V": 6.76, "PBE0-D3(BJ)": 6.52, "r²SCAN-D4": 6.1, "B2GP-PLYP-D3(BJ)": 5.67}], "agreement": {"margin": 0.05, "all methods": {"on_each_member's_sign": {"agree": 4, "disagree": 0}, "on_each_pair's_order": {"agree": 0, "disagree": 5, "too_close_to_tell": 1}}, "PBE0-D3(BJ) against ωB97M-V": {"on_each_member's_sign": {"agree": 4, "disagree": 0}, "on_each_pair's_order": {"agree": 5, "disagree": 0, "too_close_to_tell": 1}, "mean_difference": -0.115, "mean_absolute_difference_as_percent_of_the_mean_size": 2.6, "mean_absolute_difference_in_changes_between_members_as_percent_of_their_mean_size": 50.2}, "r²SCAN-D4 against ωB97M-V": {"on_each_member's_sign": {"agree": 4, "disagree": 0}, "on_each_pair's_order": {"agree": 0, "disagree": 4, "too_close_to_tell": 2}, "mean_difference": -0.315, "mean_absolute_difference_as_percent_of_the_mean_size": 5.9, "mean_absolute_difference_in_changes_between_members_as_percent_of_their_mean_size": 114.8}, "B2GP-PLYP-D3(BJ) against ωB97M-V": {"on_each_member's_sign": {"agree": 4, "disagree": 0}, "on_each_pair's_order": {"agree": 3, "disagree": 3}, "mean_difference": -0.252, "mean_absolute_difference_as_percent_of_the_mean_size": 5.6, "mean_absolute_difference_in_changes_between_members_as_percent_of_their_mean_size": 179.8}}}, {"quantity": "the adiabatic ionisation energy, in eV", "methods_and_checks": ["Single points in PySCF, in a triple-zeta basis with diffuse functions (quadruple zeta for CCSD(T)), on ωB97X-D3(BJ) structures, with a shared spin–orbit shift and, unless the value is vertical, zero-point energy. A member may never have been made. Each ion has the lowest form that any start reached. Other isomers weren't searched for, and may lie lower. The check that follows covers only the members that are marked as within it. On 23 measured adiabatic ionisation energies of transition metals' compounds (small oxides, carbonyls, Cp compounds and three monofluorides), ωB97M-V is off by a mean of 0.22 eV (2.9%), which passes the limit of 5% that was set beforehand, as do its trends."], "members": [{"member": "V(NEtMe)", "note": "V(NEtMe)⁺ has 1 new V–C contact at a bonding distance (2.46 Å). So this value isn't comparable with an intact ion's.", "ωB97M-V": 5.76, "PBE0-D3(BJ)": 5.87, "r²SCAN-D4": 5.88, "B2GP-PLYP-D3(BJ)": 5.74, "CCSD(T)": 5.8}, {"member": "V(NEtMe)2", "note": "V(NEtMe)2 has 2 further V–C contacts at a bonding distance (2.55 Å).", "ωB97M-V": 5.78, "PBE0-D3(BJ)": 5.63, "r²SCAN-D4": 5.46, "B2GP-PLYP-D3(BJ)": 5.53}, {"member": "V(NEtMe)3", "note": "V(NEtMe)3⁺ has 1 new V–C contact at a bonding distance (2.44 Å). So this value isn't comparable with an intact ion's. In the reference determinant of B2GP-PLYP-D3(BJ), V(NEtMe)3⁺ is a mixture of spins (⟨S²⟩ is 1.00, against 0.75 for a pure doublet), which makes B2GP-PLYP-D3(BJ) less sure.", "ωB97M-V": 5.83, "PBE0-D3(BJ)": 5.66, "r²SCAN-D4": 5.38, "B2GP-PLYP-D3(BJ)": 5.36}, {"member": "V(NEtMe)4", "ωB97M-V": 5.93, "PBE0-D3(BJ)": 5.75, "r²SCAN-D4": 5.34, "B2GP-PLYP-D3(BJ)": 4.87}], "agreement": {"margin": 0.05, "all methods": {"on_each_member's_sign": {"agree": 4, "disagree": 0}, "on_each_pair's_order": {"agree": 0, "disagree": 4, "too_close_to_tell": 2}}, "PBE0-D3(BJ) against ωB97M-V": {"on_each_member's_sign": {"agree": 4, "disagree": 0}, "on_each_pair's_order": {"agree": 2, "disagree": 2, "too_close_to_tell": 2}, "mean_difference": -0.0975, "mean_absolute_difference_as_percent_of_the_mean_size": 2.6, "mean_absolute_difference_in_changes_between_members_as_percent_of_their_mean_size": 158.9}, "r²SCAN-D4 against ωB97M-V": {"on_each_member's_sign": {"agree": 4, "disagree": 0}, "on_each_pair's_order": {"agree": 0, "disagree": 3, "too_close_to_tell": 3}, "mean_difference": -0.31, "mean_absolute_difference_as_percent_of_the_mean_size": 6.4, "mean_absolute_difference_in_changes_between_members_as_percent_of_their_mean_size": 403.6}, "B2GP-PLYP-D3(BJ) against ωB97M-V": {"on_each_member's_sign": {"agree": 4, "disagree": 0}, "on_each_pair's_order": {"agree": 0, "disagree": 4, "too_close_to_tell": 2}, "mean_difference": -0.45, "mean_absolute_difference_as_percent_of_the_mean_size": 7.7, "mean_absolute_difference_in_changes_between_members_as_percent_of_their_mean_size": 596.4}}}, {"quantity": "the adiabatic electron affinity, in eV", "methods_and_checks": ["Single points in PySCF, in a triple-zeta basis with diffuse functions (quadruple zeta for CCSD(T)), on ωB97X-D3(BJ) structures, with a shared spin–orbit shift and, unless the value is vertical, zero-point energy. A member may never have been made. Each ion has the lowest form that any start reached. Other isomers weren't searched for, and may lie lower. The check that follows covers only the members that are marked as within it. On 36 measured adiabatic electron affinities of transition metals' compounds (mostly oxides and carbonyls, with only two halides), ωB97M-V is off by a mean of 0.20 eV (9.8%), which passes the limit of 12% that was set beforehand, as do its trends."], "members": [{"member": "V(NEtMe)", "ωB97M-V": 0.66, "PBE0-D3(BJ)": 0.43, "r²SCAN-D4": 0.36, "B2GP-PLYP-D3(BJ)": 0.57, "CCSD(T)": 0.73}, {"member": "V(NEtMe)2", "note": "V(NEtMe)2 has 2 further V–C contacts at a bonding distance (2.55 Å).", "ωB97M-V": 0.22, "PBE0-D3(BJ)": 0.38, "r²SCAN-D4": 0.42, "B2GP-PLYP-D3(BJ)": 0.23}, {"member": "V(NEtMe)3", "ωB97M-V": 0.72, "PBE0-D3(BJ)": 0.65, "r²SCAN-D4": 0.47, "B2GP-PLYP-D3(BJ)": 0.54}, {"member": "V(NEtMe)4", "ωB97M-V": 0.77, "PBE0-D3(BJ)": 0.52, "r²SCAN-D4": 0.28, "B2GP-PLYP-D3(BJ)": 0.2}], "agreement": {"margin": 0.05, "all methods": {"on_each_member's_sign": {"agree": 4, "disagree": 0}, "on_each_pair's_order": {"agree": 0, "disagree": 3, "too_close_to_tell": 3}}, "PBE0-D3(BJ) against ωB97M-V": {"on_each_member's_sign": {"agree": 4, "disagree": 0}, "on_each_pair's_order": {"agree": 4, "disagree": 0, "too_close_to_tell": 2}, "mean_difference": -0.0975, "mean_absolute_difference_as_percent_of_the_mean_size": 30.0, "mean_absolute_difference_in_changes_between_members_as_percent_of_their_mean_size": 81.3}, "r²SCAN-D4 against ωB97M-V": {"on_each_member's_sign": {"agree": 4, "disagree": 0}, "on_each_pair's_order": {"agree": 1, "disagree": 3, "too_close_to_tell": 2}, "mean_difference": -0.21, "mean_absolute_difference_as_percent_of_the_mean_size": 52.3, "mean_absolute_difference_in_changes_between_members_as_percent_of_their_mean_size": 124.0}, "B2GP-PLYP-D3(BJ) against ωB97M-V": {"on_each_member's_sign": {"agree": 4, "disagree": 0}, "on_each_pair's_order": {"agree": 2, "disagree": 1, "too_close_to_tell": 3}, "mean_difference": -0.208, "mean_absolute_difference_as_percent_of_the_mean_size": 35.9, "mean_absolute_difference_in_changes_between_members_as_percent_of_their_mean_size": 107.0}}}, {"quantity": "the peak of the total cross section for ionisation by electrons, in Å²", "methods_and_checks": ["The binary-encounter-Bethe (BEB) model, on PySCF's Hartree–Fock orbitals with its threshold moved to DFT's ionisation energy, or on G₀W₀'s levels from ωB97X-D3(BJ). Both have core potentials beyond Ne. On 1 measured peak cross section of a transition metal's compound, BEB on Hartree–Fock's levels is off by 0.30 Å² (2.0%), but that is too few to judge."], "members": [{"member": "V(NEtMe)", "BEB on Hartree–Fock's levels": 14.7, "BEB on G₀W₀'s levels": 17.3}, {"member": "V(NEtMe)2", "note": "V(NEtMe)2 has 2 further V–C contacts at a bonding distance (2.55 Å).", "BEB on Hartree–Fock's levels": 24.8, "BEB on G₀W₀'s levels": 28.9}, {"member": "V(NEtMe)3", "note": "G₀W₀'s first level is over 10% from ωB97M-V's vertical ionisation energy, so the rates, which depend strongly on the threshold, are rougher than usual.", "BEB on Hartree–Fock's levels": 34.6, "BEB on G₀W₀'s levels": 40.5}, {"member": "V(NEtMe)4", "BEB on Hartree–Fock's levels": 44.6, "BEB on G₀W₀'s levels": 52.5}], "agreement": {"BEB on G₀W₀'s levels against BEB on Hartree–Fock's levels": {"on_each_member's_sign": {"agree": 4, "disagree": 0}, "on_each_pair's_order": {"agree": 6, "disagree": 0}, "mean_difference": 5.12, "mean_absolute_difference_as_percent_of_the_mean_size": 17.3, "mean_absolute_difference_in_changes_between_members_as_percent_of_their_mean_size": 17.8}}}, {"quantity": "the mean static electronic polarisability, in Å³", "methods_and_checks": ["ωB97M-V without its VV10 term, in PySCF, with all electrons in x2c-TZVPPall and diffuse functions. The polarisability is the electronic part alone, from the dipole in small static fields. The check that follows covers only the members that are marked as within it. On 16 measured polarisabilities (of hydrides, halides, three metallocenes and OsO4), ωB97M-V is off by a mean of 0.31 Å³ (3.6%), which passes the limit of 6% that was set beforehand, as do its trends."], "members": [{"member": "V(NEtMe)", "ωB97M-V": 19.9}, {"member": "V(NEtMe)2", "note": "V(NEtMe)2 has 2 further V–C contacts at a bonding distance (2.55 Å).", "ωB97M-V": 19.7}, {"member": "V(NEtMe)3", "ωB97M-V": 27.2}, {"member": "V(NEtMe)4", "ωB97M-V": 34.5}]}]}